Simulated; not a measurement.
{"formula": "LaScCu2Ge2", "space_group": "P-3m1", "property": "optical response and colour of a metal", "method": {"name": "r²SCAN", "program": "dft", "known_error": "In our tests on 21 metals, its reflectance near 633 nm missed the measured one by 4 percentage points in the median, but by 19 to 28 in copper, TiN and AuAl₂, and in an earlier test by 38 in VN."}, "notes": ["The spectrum is that of independent particles, without local fields or spin–orbit coupling. The free electrons' damping isn't calculated, but taken as 0.1 eV. The transitions between bands are smeared by 0.1 eV, and their lifetimes, which would smooth peaks and dips, are left out.", "A reflectance is a flat surface's at normal incidence, and the colour is that of its mirror reflection in daylight. They and ε are means over polarisations. The film is free-standing and has that mean ε, and the sunlight is AM1.5G. The sphere is far smaller than the wavelength, and a value for a range is a mean over photon energy. The dip is the lowest clear local minimum from 390 to 750 nm, and its place is only rough.", "r²SCAN puts the filled d bands of Cu too high, so any transitions from them begin too low, in a true metal by some tenths of an eV. r²SCAN misplaces the f levels of La, so the transitions from or to them are unreliable.", "The lowest plasmon is taken as the first energy at which ε₁ rises through zero with an ε₂ under 2, or under 5 if that zero is sharp. The strongest peak of energy loss can lie far higher. Over 8 eV ε₁ often grazes zero, so the plasmon can be many eV wide, and another zero could have counted. Its energy hasn't been tested against measurement."], "structure": {"cell": {"a": 4.224, "c": 7.363}, "sites": [["La", "1a", 0, 0, 0], ["Sc", "1b", 0, 0, 0.5], ["Cu", "2d", "1/3", "2/3", 0.318], ["Ge", "2d", "1/3", "2/3", 0.721]], "relaxed_in": "r²SCAN", "starting_structure": "a calculated one from the Alexandria database"}, "values": {"unscreened_plasma_energy_of_free_electrons_eV": 2.63, "least_unscreened_plasma_energy_over_polarisations_eV": 1.76, "polarisation_of_plasmon_and_onset": "across c", "lowest_plasmon_eV": 14.36, "interband_onset_eV": null, "reflectance_percent": {"450 nm": 43, "550 nm": 49, "633 nm": 44, "650 nm": 45}, "permittivity_at_633_nm": {"ε1": 6.4, "ε2": 15}, "dip_in_reflectance": {"wavelength_nm": 390, "reflectance_percent": 39}, "interband_ε2": {"0.5 eV": 31, "0.75 eV": 23, "1 eV": 21, "1.25 eV": 18, "1.5 eV": 17, "2 eV": 15, "3 eV": 11, "5 eV": 9.5}, "colour_CIELAB": {"L*": 74, "a*": -5, "b*": 5, "C*": 7}, "sunlight_absorbed_by_an_opaque_piece_percent": 52, "daylight_through_a_10_nm_film_percent": 26, "width_of_hyperbolic_range_eV": 0.0, "absorption_of_a_small_sphere_in_water_um2_per_um3": {"400 to 700 nm": 15, "700 to 1350 nm": 5.7}, "mean_interband_ε2_from_800_to_2500_nm": 21}, "ground_state": {"method": "r²SCAN", "program": "dft", "energy_above_hull_meV_per_atom": 0, "magnetic_order": "none"}, "notes_on_the_results": {"notes": ["The free electrons' plasma energy is 2.63 eV (3.0 across c and 1.8 along c). The plasmon is given for light polarised across c, where the crystal conducts best. That polarisation's ε₁ first rises through zero at 0.69 eV, but with an ε₂ of 19 that is too damped to count as a plasmon. The lowest zero that is sharp, or has little loss, is the plasmon at 14.36 eV.", "Up to 8 eV, the mean ε₂ of the transitions between bands has a local peak of 14 at 3.8 eV. For light polarised across c, the ε₂ of the transitions between bands is already over 1 at 0.3 eV, the lowest energy that is looked at, so no onset is given. A clear window, in which it stays under 1 just above the plasmon, is looked for only where the plasmon lies under 5 eV.", "At 633 nm, depending on the polarisation, it reflects 46% across c and 42% along c, a contrast of 4 points.", "The absorption of a small sphere of it in water has no strong, clear peak between 0.5 and 5 eV, but rises to 51 μm² per μm³ by 5 eV. The sphere's plasmon needs ε₁ near −3.5 and a small ε₂.", "From 4.64 eV to 5.05 eV, ε₁ is negative for one polarisation and positive for another, and that is the widest of several such stretches. But to count as hyperbolic it has to be larger in size than ε₂ in both, and no such range is 0.05 eV wide. Within that stretch it comes nearest at 4.88 eV, where ε is 0.72 + 9.4i across c and −1.8 + 8.9i along c."]}, "run_times": {"this_property": ["r²SCAN single point with independent-particle optics (6 atoms, 600 k-points, 51 empty bands, k·p interpolation between the k-points): 24 min on 4 vCPUs (AMD EPYC)."]}}